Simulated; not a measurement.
{"formula": "C12H16B2Mg", "space_group": "P2_1/c", "property": "refractive index and optical absorption", "method": {"name": "r²SCAN+rVV10 by independent particles, moved to HSE06's gap, without excitons, local fields, phonons or spin–orbit coupling", "program": "dft", "known_error": "In our tests on three crystals of molecules or rare-gas atoms the refractive index was 6 to 9% too high, partly because their relaxed cells are denser than the measured ones."}, "notes": ["Local fields, which are strong in a molecule or a molecular ion, would lower the index most along its bonds, and can halve the birefringence.", "The onsets rest on HSE06's gap, which is too narrow in such crystals, and leave out excitons, which lower a real edge and so take back much of that error, or reverse it. In our two tests, that gap lay 0.3 and 0.4 eV above the measured edge of absorption.", "Coordinates of k are in the reciprocal axes of the conventional cell.", "The remaining notes are on the crystal's structure and ground state.", "In a crystal of molecules, the gap in r²SCAN+rVV10 was typically 35 to 45% narrower than by G₀W₀ in our tests."], "values": {"refractive_index_at_long_wavelengths": 1.74, "electronic_permittivity": 3.04, "refractive_index_at_589_nm": 1.79, "refractive_index_at_589_nm_by_polarisation": {"along b": 1.73, "at 16° from c": 1.76, "at 27° from a": 1.88}, "birefringence_at_long_wavelengths": 0.136, "birefringence_at_589_nm": 0.152, "abbe_number": 22, "onset_of_direct_absorption_at_1_per_μm_eV": 4.25, "onset_above_band_gap_eV": 0.14, "onset_of_direct_absorption_at_10_per_μm_eV": 4.34, "direct_absorption_at_589_nm_per_μm": 0, "efficiency_of_an_ideal_solar_cell_0.5_μm_thick_by_direct_absorption_percent": 0.0}, "structure": {"cell": {"a": 6.411, "b": 8.165, "c": 11.44, "beta": 101.41}, "sites": [["Mg", "2a", 0, 0, 0], ["B", "4e", 0.2098, 0.2437, 0.9802], ["C", "4e", 0.0249, 0.7138, 0.0272], ["C", "4e", 0.0709, 0.0532, 0.8043], ["C", "4e", 0.1393, 0.6056, 0.7], ["C", "4e", 0.1847, 0.7207, 0.6168], ["C", "4e", 0.2416, 0.112, 0.8906], ["C", "4e", 0.3954, 0.1851, 0.5795], ["H", "4e", 0.0973, 0.5388, 0.2402], ["H", "4e", 0.078, 0.6293, 0.9655], ["H", "4e", 0.2672, 0.5554, 0.7664], ["H", "4e", 0.35, 0.7556, 0.6222], ["H", "4e", 0.3964, 0.0584, 0.8882], ["H", "4e", 0.372, 0.2158, 0.6693], ["H", "4e", 0.4001, 0.051, 0.5766], ["H", "4e", 0.5531, 0.2299, 0.5722]], "relaxed_in": "r²SCAN+rVV10", "starting_structure": "a measured one from the Crystallography Open Database"}, "ground_state": {"method": "r²SCAN+rVV10", "program": "dft", "energy_above_hull_meV_per_atom": 109, "magnetic_order": "none"}, "notes_on_the_results": {"notes": ["Every transition is moved up by 0.70 eV, which makes the least direct gap 4.15 eV, as in HSE06. The band gap in HSE06 is 4.11 eV, and without phonons nothing is absorbed between the two.", "The transition across r²SCAN+rVV10's least direct gap, at the zone-boundary point k = (0.5, 0, 0), is forbidden or nearly so: its Kane energy 2|p|²/m is under 0.01 eV. The first transition at that point whose mean Kane energy is 1 eV or more lies 0.42 eV higher.", "The polarisations' onsets lie close together: their spread, from where one reaches 1 per μm to where all do, is 0.07 eV.", "Up to 11 eV, the mean ε₂, smoothed by 0.1 eV, has 6 peaks, of which the lowest in energy and the most prominent are 2.5 at 4.8 eV, 5.1 at 5.7 eV, 2.4 at 6.9 eV and 2.6 at 10.1 eV.", "The remaining notes are on the crystal's structure and ground state.", "Its volume ends 8% smaller than in the measured structure from which it began. The calculation leaves out thermal and zero-point expansion."]}, "run_times": {"this_property": ["HSE06 single point with band energies (62 atoms, 12 k-points, bands at 7 k-points): 20 s on 16 vCPUs (AMD EPYC).", "r²SCAN+rVV10 single point with independent-particle optics (62 atoms, 36 k-points, 225 bands, k·p interpolation between the k-points): 25 s on 16 vCPUs (AMD EPYC).", "r²SCAN+rVV10 single point with independent-particle optics (62 atoms, 36 k-points, 1 k-point for the optics, 86 empty bands): 17 s on 16 vCPUs (AMD EPYC).", "Together these used 17 vCPU-minutes."]}}